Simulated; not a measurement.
{"formula": "Ba2CuO4", "space_group": "I4/mmm", "property": "electron–phonon coupling and superconductivity", "method": {"name": "An attempt at harmonic phonons and their coupling to the electrons by linear response in r²SCAN, without spin–orbit coupling, and then at the isotropic Eliashberg equations, with an assumed μ* of 0.13, the conventional value (arXiv:cond-mat/9604124), which we take at the phonons' root mean square energy", "program": "dft", "known_error": "In our tests, several metals that have been made had an imaginary phonon in PBEsol, and of the 48 that didn't, three had one in r²SCAN."}, "notes": ["The DFT code relaxed the crystal again in r²SCAN, where its volume is the same. Linear response gave its harmonic phonons and their coupling to the electrons, on a mesh that stands for a supercell 20 Å wide. The electrons' smearing of 0.4 eV, with which the phonons were calculated, can hide a weak charge-density wave. For the sums over the Fermi surface, the phonons and their coupling were interpolated onto a much denser mesh."], "caution": "Some of these results are doubtful; see the notes after them.", "values": {"electron_phonon_coupling_lambda": null, "superconducting_temperature_K": null}, "structure": {"cell": {"a": 4.007, "c": 12.924}, "sites": [["Ba", "4e", 0, 0, 0.3583], ["Cu", "2a", 0, 0, 0], ["O", "4c", 0, 0.5, 0], ["O", "4e", 0, 0, 0.1468]], "relaxed_in": "r²SCAN", "starting_structure": "a calculated one from the Alexandria database"}, "ground_state": {"method": "r²SCAN", "program": "dft", "energy_above_hull_meV_per_atom": 64, "magnetic_order": "none"}, "notes_on_the_results": {"notes": ["No value is given. Its phonons are real at the calculated wavevectors but come out imaginary between them, as they do in a crystal that is nearly unstable, or on a mesh that is too coarse. There were 4 runs, in which the phonons' mesh, the k-points and the Fermi surface's mesh stood for supercells of the following widths. At 11, 34 and 91 Å, some phonons came out imaginary between the calculated wavevectors, and λ was 0.66. At 13, 39 and 103 Å, some phonons came out imaginary between the calculated wavevectors, and λ was 0.41. At 16, 32 and 96 Å, some phonons came out imaginary between the calculated wavevectors, and λ was 0.70. At 20, 40 and 120 Å, some phonons came out imaginary between the calculated wavevectors, and λ was 0.41. No larger mesh was tried, by our limits on a calculation's memory and time.", "The run's numbers follow all the same. They may be far off.", "Coupling: λ = 0.41, with 0.33 states per eV per atom at r²SCAN's Fermi level. The phonons that couple have a logarithmic mean of 26.0 meV and a root mean square of 30.1 meV, so λ⟨ω²⟩ = 375 meV². That product goes inversely as the mass of the atoms that move, so it weighs light atoms most, and compares the strength of scattering only between crystals of like masses. The highest phonon is 65.0 meV.", "Phonons under 26.5 meV give half of λ. By wavevector, the 24% of the zone that couples most strongly gives half. The three lowest of the 21 branches give 5%. By the atoms that move, Ba gives 0.05, Cu gives 0.07 and O gives 0.30.", "Transition: the isotropic Eliashberg equations give 0.62 K with an assumed repulsion of μ* = 0.13 at the phonons' root mean square energy, 1.4 K with 0.10 and 0.22 K with 0.16. McMillan's formula gives 0.71 K, and Allen and Dynes's 0.72 K.", "The anisotropic equations, which let the gap vary over the Fermi surface as it can in a clean crystal, and follow the density of states away from the Fermi level, give 5.7 K. At a quarter of that temperature, the middle 90% of the states at the Fermi level have gaps of 0.00 to 1.02 meV, a spread of 218% of their mean. They fall into two groups, with about 45% of the states near 0.01 and the rest near 0.82 meV.", "The coupling makes the electrons 1 + λ = 1.41 times as heavy, and with that their heat capacity over the temperature is γ = 7.76 mJ/(mol K²) per formula unit. The bands alone give a plasma energy of E = 3.1 eV and a Fermi speed of v = 0.40 × 10⁶ m/s, in the mean over directions. Without defects, the London penetration depth is then ħc√(1 + λ)/E = 76 nm. Mitrović's fit gives a superconducting gap of Δ = 0.0947 meV for the isotropic transition, and so a coherence length of ħv/(πΔ(1 + λ)) = 629 nm. The isotropic gap and coherence length may be far off in a crystal with two groups of gaps.", "With an eighth of the points on the mesh for the Fermi surface, λ comes out 1% lower, and the transition within 0.1 K. The full mesh's density of states is within 3% of the converged one. These numbers are from the run at 20, 40 and 120 Å. At q = (0.5, 0, 0.5) in the reciprocal axes of the cell that is given, where a distortion would double the primitive cell, the phonons are merely interpolated, so an instability there could be missed. The usual correction of the interpolated phonons, from a finer mesh of k-points, couldn't be had, so they are interpolated plainly, which can put λ a fifth or more off.", "The remaining notes are on the crystal's structure and ground state.", "By the formula's charges, there are holes on its Cu or its anions, which r²SCAN may spread too far. So the real crystal may have moments or a gap, as most other salts with such holes do in our calculations."]}, "run_times": {"this_property": ["r²SCAN single point, 2 runs (7 atoms): 10 s (100 k-points) and 18 s (864 k-points) on 4 vCPUs (Intel Xeon).", "r²SCAN relaxation (7 atoms, 400 k-points, 2 steps): 15 s on 4 vCPUs (Intel Xeon).", "r²SCAN DFPT electron–phonon coupling with its ground state, Boltzmann resistivity and Eliashberg equations, 4 runs (7 atoms): from 23 min (675 k-points, 25-point q-mesh, 12,800-point fine k- and q-mesh) to 2.2 h (600 k-points, 75-point q-mesh, 16,200-point fine k- and q-mesh) on 60 vCPUs (Intel Xeon), summing to 3.7 h.", "Together these used 221 vCPU-hours."]}}